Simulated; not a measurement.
{"formula": "TmPtSb", "space_group": "F-43m", "property": "Pockels effect", "method": {"name": "r²SCAN perturbation theory for χ⁽²⁾, the Raman tensors, the Born charges and the vibrations at Γ, in a clamped cell at 0 K and at low optical frequency", "program": "Our DFT code, with our own scripts for combining those by Veithen, Gonze and Ghosez's formula", "known_error": "The error of these figures isn't known, since our tests against measurement counted no such run."}, "notes": ["A direction in square brackets is a lattice vector's.", "If spin–orbit coupling, which this response leaves out, makes the real gap narrower than r²SCAN's is without it, the electrons' response is probably larger, and if it closes or inverts the gap these values don't hold.", "The remaining notes are on the crystal's structure and ground state.", "Tm is calculated as trivalent, with its 4f electrons held in the core, so their moment and levels are left out. Its PAW file is pslibrary's, regenerated with an added f projector that was set by agreement with VASP.", "Tm's empty 4f level may really lie below the conduction band, and narrow the gap.", "The ground state's band edges weren't searched for again with spin–orbit coupling, so its gap with that may be too wide. The ground state's two gaps alone don't show whether spin–orbit coupling has inverted the bands.", "With spin–orbit coupling a gap in r²SCAN is usually too narrow, unless the bands are inverted, so it needn't be nearer the real one than the gap without.", "The ground state's values with spin–orbit coupling are our DFT code's without it, plus the changes that VASP finds in r²SCAN, since our DFT code can't add it with our PAW files that hold 4f electrons in the core."], "caution": "Some of these results are doubtful; see the notes after them.", "values": {"largest_r_pm_per_V": null, "largest_n3r_pm_per_V": null, "largest_n3r_over_the_permittivity_along_the_field_pm_per_V": null}, "structure": {"cell": {"a": 6.511}, "sites": [["Tm", "4a", 0, 0, 0], ["Pt", "4c", 0.25, 0.25, 0.25], ["Sb", "4b", 0.5, 0.5, 0.5]], "relaxed_in": "r²SCAN", "starting_structure": "a calculated one from the Materials Project"}, "ground_state": {"method": "r²SCAN", "program": "our DFT code", "energy_above_hull_meV_per_atom": 0, "magnetic_order_without_4f_moments": "none"}, "notes_on_the_results": {"notes": ["This run failed a check, so its figures are only in these notes, as calculated, and aren't given as values. In r²SCAN the gap is only 0.29 eV, under our limit of 0.3 eV, below which a response of third order may be far off. In r²SCAN the least direct gap is only 0.29 eV, under our limit of 0.7 eV, below which a response of third order depends strongly on the gap, and may not be converged. In r²SCAN the least direct gap is only 0.29 eV, under our limit of 0.3 eV, below which the response to a field may not be converged.", "The electrons' response keeps r²SCAN's own gap, which is about 0.3 eV on its k-mesh, though a mesh can miss the band edges. The cell is clamped, as above its acoustic resonances, so the part that a piezoelectric strain adds is left out.", "r in pm/V, with its electrons' and its ions' parts in brackets, and x, y and z along a, b and c: r₄₁ = +24.8 (+25.8, −1.05), and symmetry gives the rest.", "The largest coefficient for any polarisation of the light and direction of the field is 28.6 pm/V, for light polarised along [111] and a field along [111]. The clamped permittivity along that field is 20.2.", "Of that coefficient, taken as positive, the electrons give +29.8 pm/V and the ions −1.21. The ions' largest parts come from the vibrations at 131 cm⁻¹ (−2.01 pm/V, with its kinetic energy 59% on Pt, 25% on Sb and 16% on Tm) and 150 cm⁻¹ (+0.80 pm/V, with 50% on Sb and 49% on Tm).", "The electrons' refractive index n at low frequency is 4.321. A field E changes the refractive index n by −n³rE/2.", "The product n³r reaches 2309 pm/V, for about the same light and field as r.", "The ratio of n³r to the clamped permittivity along the field reaches 114 pm/V, for about the same light and field as r.", "The remaining notes are on the crystal's structure and ground state.", "Without spin–orbit coupling, a narrow gap in r²SCAN of a compound of Sb, Te, Hg or Tl can be too wide as well as too narrow."]}, "run_times": {"this_property": ["Our DFT code, r²SCAN DFPT Raman tensors and χ⁽²⁾ with their ground state (3 atoms, 5×5×5 k-mesh, 8×8×8 non-uniform k-mesh for the field's response in a reduced basis): 2.2 min on 16 vCPUs (AMD EPYC).", "Our DFT code, r²SCAN DFPT Γ-point phonons, permittivity and Born charges with their ground state (3 atoms, 8×8×8 k-mesh, 10×10×10 non-uniform k-mesh for the field's response in a reduced basis): 2.1 min on 4 vCPUs (AMD EPYC).", "Together these used 44 vCPU-minutes."]}}